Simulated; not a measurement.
{"what": "The least recoil energy that knocks AlCl off a surface, as in sputtering and in the ion step of plasma atomic layer etching", "surface": "bare Al(100), then modified (added Cl: 16 in the cell, or 12.6 per nm²)", "kick": "It's given to the group AlCl, led by its Al, with ligands that it shared with its neighbours, along the outward normal. All its atoms get the same velocity, whereas a real collision usually hits one. Of a recoil of the Al alone, only 43% would be the motion of the group as a whole, so its threshold could be quite different.", "series": "Other records change the material, its ending, the modifier, its coverage, the kicked atoms or the angle.", "method": "Born–Oppenheimer molecular dynamics in plane-wave PAW DFT, with r²SCAN in VASP, a cutoff of 400 eV and no dipole correction. It has a shifted 2×2 mesh, Gaussian smearing of 0.2 eV, whose free energy it follows, and the PAW files Al and Cl.", "search": "The kicked atoms are given one common velocity, and the rest start still, at 0 K. Velocity Verlet moves them on VASP's forces, with no thermostat and a time step that keeps each move under about 0.1 Å. As bonds stretch, the electrons are solved again from spin-polarised starts, and a lower state is taken. A trial near the threshold then goes back to about where that state became the lower. The energy that it still gains is added to the outward motion of the kicked atoms and their ligands. A trial ends once the leading atom has turned back, or has come clear, with whatever it carries, by 2.5 Å more than the covalent radii's sum and at least 4 Å, or by 0.8 Å less once it's over the whole slab and pulled by under 0.2 eV/Å. One that does neither in 1.6 ps or 700 steps, or that nears the slab's next image, counts as not leaving. One that is clear counts as leaving if it has energy to spare. That is its kinetic energy along the normal, less the binding that remains and the numerical drift of the total energy, of which a hot molecule, or one with atoms that weren't kicked, is charged only its rise's share. The binding comes from the slab and the fragment calculated apart, each neutral and as it stands. Kicks are tried until one that takes it off and one that doesn't lie within 6%. That assumes that a stronger kick never does less, which can fail where the atom runs into others or can take them with it. Where that seemed likely, a weaker kick was tried too.", "limits": "This is one site and one direction, and counts only the first flight. What leaves is taken to be neutral, and the electrons stay in their lowest state that was found. Their total spin is free to change, which a real flight may be too quick for, and would then cost more. There are no vibrations, which would spread the threshold, and no spin–orbit coupling, which would lower it for a heavy open-shell atom. It isn't the ion energy at which sputtering begins, since an ion passes on only part of its energy, and that has to be turned outwards.", "check_against_measurements": "Three thresholds in r²SCAN were checked against electron-beam damage. A threshold's largest part is the energy to free an atom, which was checked by 24 elements' cohesive energies, without zero-point or spin–orbit terms. In r²SCAN those are a mean of 0.36 eV (6%) off, and the differences between elements 0.51 eV (25%), of which 94% have the right sign. The three thresholds meet the marks that were set beforehand, but those differences miss theirs, of 20%, so a comparison between elemental solids is rough. Al's own cohesive energy is 3.61 eV, 6.5% over the measured one (Kittel, 2005). Its bonds to other elements weren't checked.", "slab": "Al₈₀Cl₁₆, over 127 Å². The slab was cut from the bulk crystal, with 5 atomic layers. The lowest 2 are held at the bulk's places. The modified layer is the lowest, in r²SCAN+rVV10 in our DFT code, of those that learned potentials proposed after 30,596 trial structures. A plasma leaves a layer that is less ordered, and often thicker. Its lattice is r²SCAN+rVV10's, from our DFT code. Its free atoms were relaxed in r²SCAN in VASP, to a largest force of 0.04 eV/Å.", "threshold_in_r²SCAN": {"eV": 5.77, "between_eV": [5.613, 5.922], "found": "as the middle of those two kicks, to within 2.7%", "the_Al_leaves_just_above_it_as": "AlCl", "ratio_to_the_frozen_removal_energy": 1.52}, "the_kicked_atoms": {"about": "In r²SCAN, before the kick. Bonds are judged by distance, up to 1.25 times the covalent radii's sum, but none is counted between a compound's cations, and only one for an H on a non-metal. Bader's charges scatter by about 0.1 e between like atoms.", "kicked_mass_Da": 62.4, "depth_of_the_Al_under_the_highest_atom_Å": 3.74, "bonds_to_the_rest_Å": {"Al–Al": [2.58, 2.61, 2.63, 2.67], "Cl–Al": [2.27]}, "bonds_within_the_group_Å": {"Al–Cl": [2.25]}, "in_the_way": "Going straight, a kicked Al would pass 3.01 Å from Al 75. They're 3.63 Å apart at rest, and their covalent radii sum to 2.42.", "Bader_charges_e": {"the_kicked_Al": 0.42, "the_whole_group": -0.41, "mean_of_the_atoms_that_hold_it": {"Al": 0.65}}}, "frozen_removal_energy": {"about": "The energy to take the kicked atoms far away with every atom frozen, theirs and the slab's, as single points on the r²SCAN structure. The slab and the free atoms are each neutral, and each the lowest that a few starting spins led to. The other methods start from r²SCAN's electronic states, and only rVV10 has long-range dispersion. Nothing relaxes, so it's more than a desorption energy.", "eV": {"r²SCAN": 3.79, "r²SCAN+rVV10": 4.09, "PBEsol": 3.66, "RPBE": 2.66}, "the_methods": "agree that it costs energy", "spread_eV": 1.44, "spread_%_of_r²SCAN's": 37.9, "moments_in_r²SCAN_μB": {"free AlCl": 0, "the slab that is left": 0.15}}, "trials_in_r²SCAN": [{"kick_eV": 5.613, "outcome": "the Al turned back", "after_fs": 599, "steps_calculated": 170, "highest_rise_of_the_group's_centre_Å": 5.25, "drift_of_the_total_energy_%_of_the_kick": -1.7}, {"kick_eV": 5.922, "outcome": "AlCl leaves", "after_fs": 267, "steps_calculated": 88, "highest_rise_of_the_group's_centre_Å": 5.7, "kinetic_energy_along_the_normal_eV": 0.29, "binding_that_remains_eV": 0.04, "spare_eV": 0.26, "drift_of_the_total_energy_%_of_the_kick": -0.3}, {"kick_eV": 6.352, "outcome": "AlCl leaves", "after_fs": 222, "steps_calculated": 82, "highest_rise_of_the_group's_centre_Å": 5.73, "kinetic_energy_along_the_normal_eV": 0.65, "binding_that_remains_eV": 0.04, "spare_eV": 0.64, "drift_of_the_total_energy_%_of_the_kick": -0.5}, {"kick_eV": 7.016, "outcome": "AlCl leaves", "after_fs": 208, "steps_calculated": 86, "highest_rise_of_the_group's_centre_Å": 6.12, "kinetic_energy_along_the_normal_eV": 1.21, "binding_that_remains_eV": 0.01, "spare_eV": 1.23, "drift_of_the_total_energy_%_of_the_kick": -0.6}], "the_slowest_flight_that_left": {"about": "In r²SCAN, after the kick of 5.922 eV. The rise, the kinetic energy and the pull are along the normal, for the centre of mass of the kicked atoms with any ligands that hung on them, less any that have broken away. Their moment is that within the PAW spheres, which hold only part of it.", "columns": ["fs", "rise_Å", "kinetic_energy_eV", "the_cell's_potential_energy_eV", "pull_back_eV_per_Å", "moment_μB"], "rows": [[13.66, 0.57, 5.03, 0.85, 2.43, 0.0], [27.33, 1.07, 3.91, 1.8, 1.88, 0.0], [40.22, 1.5, 3.27, 2.29, 1.2, 0.0], [59.1, 2.07, 2.71, 2.63, 0.76, 0.0], [74.43, 2.5, 2.43, 2.74, 0.54, 0.0], [94.52, 3.04, 2.15, 2.88, 0.65, 0.0], [113.7, 3.51, 1.79, 2.78, 0.82, 0.0], [135.8, 4.0, 1.42, 3.0, 0.74, 0.0], [161.96, 4.5, 0.93, 3.2, 1.18, 0.0], [200.39, 5.04, 0.44, 4.05, 0.58, 0.0], [247.09, 5.52, 0.29, 4.04, 0.06, 0.0]], "hardest_pull_eV_per_Å": 2.43, "at_a_rise_of_Å": 0.65, "as_AlCl_comes_clear": {"angle_from_the_normal_deg": 27, "kinetic_energy_of_its_sideways_motion_eV": 0.08, "kinetic_energy_of_its_rotation_and_vibration_eV": 0.04, "kinetic_energy_of_the_slab_eV": 1.0, "largest_move_of_an_atom_of_the_slab_Å": 1.97}}, "tests_of_the_method": {"The frozen removal energy in r²SCAN on a Γ-centred 3×3 mesh": {"eV": 3.71, "difference_eV": -0.08, "difference_%": -2.1}}, "structure": {"about": "In Å, with atoms counted from 0.", "cell": [[11.281, 0.0, 0.0], [0.0, 11.281, 0.0], [0.0, 0.0, 27.3]], "symbols": ["Al", "Al", "Al", "Al", "Al", "Al", "Al", "Al", "Al", "Al", "Al", "Al", "Al", "Al", "Al", "Al", "Al", "Al", "Al", "Al", "Al", "Al", "Al", "Al", "Al", "Al", "Al", "Al", "Al", "Al", "Al", "Al", "Al", "Al", "Al", "Al", "Al", "Al", "Al", "Al", "Al", "Al", "Al", "Al", "Al", "Al", "Al", "Al", "Al", "Al", "Al", "Al", "Al", "Al", "Al", "Al", "Al", "Al", "Al", "Al", "Al", "Al", "Al", "Al", "Al", "Al", "Al", "Al", "Al", "Al", "Al", "Al", "Al", "Al", "Al", "Al", "Al", "Al", "Al", "Al", "Cl", "Cl", "Cl", "Cl", "Cl", "Cl", "Cl", "Cl", "Cl", "Cl", "Cl", "Cl", "Cl", "Cl", "Cl", "Cl"], "positions": [[1.41, 1.41, 2.0], [1.41, 4.23, 2.0], [1.41, 7.051, 2.0], [1.41, 9.871, 2.0], [4.23, 1.41, 2.0], [4.23, 4.23, 2.0], [4.23, 7.051, 2.0], [4.23, 9.871, 2.0], [7.051, 1.41, 2.0], [7.051, 4.23, 2.0], [7.051, 7.051, 2.0], [7.051, 9.871, 2.0], [9.871, 1.41, 2.0], [9.871, 4.23, 2.0], [9.871, 7.051, 2.0], [9.871, 9.871, 2.0], [2.82, 2.82, 3.994], [2.82, 5.64, 3.994], [2.82, 8.461, 3.994], [2.82, 0.0, 3.994], [5.64, 2.82, 3.994], [5.64, 5.64, 3.994], [5.64, 8.461, 3.994], [5.64, 0.0, 3.994], [8.461, 2.82, 3.994], [8.461, 5.64, 3.994], [8.461, 8.461, 3.994], [8.461, 0.0, 3.994], [0.0, 2.82, 3.994], [0.0, 5.64, 3.994], [0.0, 8.461, 3.994], [0.0, 0.0, 3.994], [4.221, 4.232, 6.059], [4.228, 7.038, 6.073], [7.092, 4.239, 6.096], [7.091, 7.04, 6.109], [9.875, 4.235, 6.067], [9.876, 7.043, 6.078], [1.403, 4.234, 6.112], [1.381, 7.036, 6.086], [5.584, 5.632, 8.046], [5.68, 8.452, 8.116], [8.515, 5.617, 8.159], [8.472, 8.473, 8.144], [-0.002, 5.627, 8.117], [-0.055, 8.452, 8.135], [2.78, 5.622, 8.144], [2.86, 8.458, 7.997], [5.562, 5.57, 11.714], [7.039, 12.771, 9.987], [7.063, 7.032, 10.058], [7.544, 13.418, 13.6], [4.153, 7.087, 10.121], [1.434, 9.806, 10.021], [0.503, 12.262, 13.759], [4.314, 9.784, 10.001], [4.236, 9.865, 6.06], [4.232, 12.68, 6.075], [7.058, 9.877, 6.114], [7.084, 12.683, 6.092], [9.869, 9.875, 6.068], [9.872, 12.682, 6.09], [1.371, 9.87, 6.096], [1.377, 12.678, 6.115], [5.674, 11.263, 8.132], [5.599, 14.125, 7.987], [8.467, 11.279, 8.134], [8.531, 14.12, 8.136], [-0.048, 11.234, 8.166], [0.0, 14.102, 8.154], [2.878, 11.26, 8.044], [2.786, 14.106, 8.129], [2.958, 11.172, 11.641], [7.043, 15.499, 10.016], [4.275, 12.765, 10.078], [7.106, 19.436, 13.746], [1.397, 12.628, 10.054], [1.396, 18.365, 10.041], [1.46, 17.483, 13.681], [4.188, 15.467, 10.023], [7.981, 11.947, 11.889], [8.326, 19.29, 11.895], [0.226, 13.405, 15.456], [0.289, 13.562, 11.946], [0.091, 17.33, 15.24], [0.189, 17.444, 11.772], [8.309, 19.493, 15.424], [2.697, 11.688, 13.797], [5.481, 13.879, 13.425], [2.556, 8.008, 13.531], [5.978, 17.47, 13.841], [-0.474, 10.457, 13.349], [2.758, 15.818, 13.414], [5.689, 9.671, 13.445], [8.052, 12.351, 15.313], [8.695, 15.128, 13.084]], "held_atoms": [0, 1, 2, 3, 4, 5, 6, 7, 8, 9, 10, 11, 12, 13, 14, 15, 16, 17, 18, 19, 20, 21, 22, 23, 24, 25, 26, 27, 28, 29, 30, 31], "kicked_atoms": [48, 90], "direction_of_the_kick": [0, 0, 1], "moves_of_over_0.2_Å_by_the_end_of_the_trial_at_5.922_eV": {"Al 48": [0.15, 1.24, 6.33], "Al 50": [-0.14, -0.14, -0.1], "Al 51": [0.14, 0.27, 0.55], "Al 75": [0.17, -0.01, 0.69], "Al 78": [0.14, 0.35, 0.6], "Cl 80": [-0.62, 0.21, 0.42], "Cl 81": [-1.09, -1.34, 0.94], "Cl 82": [0.17, -0.04, 0.13], "Cl 84": [-0.12, -0.06, 0.2], "Cl 85": [0.79, -0.39, 0.31], "Cl 86": [0.46, -0.22, 0.37], "Cl 88": [0.25, 0.55, 0.99], "Cl 89": [-0.73, 0.58, 0.37], "Cl 90": [-1.62, -1.01, 5.22], "Cl 92": [0.54, 0.87, 1.35], "Cl 93": [-0.23, -0.69, 0.86], "Cl 94": [0.25, -0.02, 0.32], "Cl 95": [0.41, -0.09, 0.33]}}, "run_times": ["r²SCAN relaxation in VASP (96 atoms): 5,162 s on 32 vCPUs (Intel Xeon).", "single point in VASP (r²SCAN), 7 runs (94 to 96 atoms): 603 to 2,437 s each on 32 vCPUs (AMD EPYC, Intel Xeon).", "single points of a free atom or molecule in VASP, in several spin states (r²SCAN), 4 runs (2 atoms): 36 to 101 s each on 16 vCPUs (AMD EPYC, Intel Xeon).", "a leg of a r²SCAN trajectory in VASP, 10 runs (96 atoms): 1,869 to 9,538 s each on 32 vCPUs (AMD EPYC, Intel Xeon).", "single points in VASP (r²SCAN, r²SCAN+rVV10, PBEsol, RPBE), 2 runs (94 to 96 atoms): 603 to 620 s each on 32 vCPUs (AMD EPYC, Intel Xeon).", "single points of a free atom or molecule in VASP, in several spin states (r²SCAN, r²SCAN+rVV10, PBEsol, RPBE) (2 atoms): 47 s on 16 vCPUs (AMD EPYC).", "r²SCAN single point in VASP, with Bader's charges by critic2 (96 atoms): 485 s on 32 vCPUs (Intel Xeon)."]}